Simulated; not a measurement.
{"formula": "Na2Se2", "space_group": "P6_3/mmc", "property": "relaxed structure and formation energy", "method": {"name": "r²SCAN+rVV10", "program": "dft", "known_error": "On compounds with a large volume per atom in our tests, it missed measured formation enthalpies by 0.06 eV per atom and volumes by 1.7% on average. Its competing phases and elements may have used one too. Put on one zero, their energies agreed within 0.13 meV per atom in nine of ten, but about one magnetic run in fifty ended in another state."}, "notes": ["A learned potential took the relaxation's first steps, and DFT finished it. No distortion of lower symmetry was looked for, except any that an order of spins or orbitals brings, so the crystal may be unstable against one.", "The hull is built from a list of measured and predicted phases of these elements, in the same method. Most of those were relaxed by a learned potential and then loosely by DFT, which in a few left the potential's cell as it was.", "A label such as Na1 counts that element's sites, in the structure's order.", "The formation energy is relative to bcc Na and trigonal Se."], "caution": "Some of these results are doubtful; see the notes after them.", "structure": {"cell": {"a": 4.626, "c": 10.668}, "sites": [["Na", "2a", 0, 0, 0], ["Na", "2c", "1/3", "2/3", 0.25], ["Se", "4f", "1/3", "2/3", 0.6354]], "relaxed_in": "r²SCAN+rVV10", "before_relaxation": {"source": "a calculated one from the Materials Project", "space_group": "P6_3/mmc", "cell": {"a": 4.649, "c": 10.761}, "sites": [["Na", "2a", 0, 0, 0], ["Na", "2c", "1/3", "2/3", 0.25], ["Se", "4f", "1/3", "2/3", 0.6364]]}}, "values": {"formation_energy_eV_per_atom": -0.987, "energy_above_hull_meV_per_atom": 0, "cohesive_energy_eV_per_atom": 2.9, "band_gap_eV": 0.82, "gap_is_direct": true, "least_direct_gap_eV": 0.82, "density_g_per_cm3": 3.43, "volume_Å3_per_atom": 24.71, "magnetic_order": "none", "dimensions_of_bonding": 3, "is_polar": false, "nearest_neighbours_Å": {"Se–Se": 2.44, "Na–Se": 2.94}, "neighbours": {"Na1": "6 Se at 3.04 Å [NaSe₆ octahedron, angles 81 to 99°]", "Na2": "6 Se at 2.94 Å", "Se": "1 Se at 2.44 Å and 6 Na (3 at 2.94 and 3 at 3.04 Å)"}, "shortest_distances_of_other_pairs_Å": {"Na–Na": 3.77}, "lowest_mixture_of_other_formulas": [{"formula": "Na2Se3", "space_group": "Pnma", "share_of_atoms": 0.625, "formation_energy_eV_per_atom": -0.809, "structure_is_by_analogy": true}, {"formula": "Na2Se", "space_group": "Fm-3m", "share_of_atoms": 0.375, "formation_energy_eV_per_atom": -1.253, "structure_is_from": "the Materials Project"}], "energy_above_that_mixture_meV_per_atom": -12}, "measured": ["Measured: density 3.35 g/cm³ (Li2O2 type).", "Measured: formation enthalpy -193.9 kJ/mol for NaSe (reaction calorimetry in liquid ammonia)."], "notes_on_the_results": {"notes": ["Through its 6 Se, each Na shares edges with 12 Na, and corners with 6 Na (Na–Se–Na 176°).", "Only estimates put some other structures of this formula higher, so one may still be lower. They rest partly on a stored DFT result in the DFT code's r²SCAN, shifted by a fit to the scale of the DFT code's r²SCAN+rVV10, and partly on a structure that a learned potential relaxed, and DFT didn't. The nearest are in space groups P-62m and Fm-3m, and are estimated to lie about 20 and 460 meV per atom higher.", "The relaxed crystal is itself among the listed phases, one from the Materials Project, and the Materials Project or the COD lists a sample in its space group.", "No moments survive from a start with parallel spins.", "The band gap is direct, at Γ.", "At its size, the gap in r²SCAN+rVV10 is typically 20 to 40% too narrow, by our tests, and can be under half the real one."]}, "run_times": {"relaxation_and_ground_state": ["r²SCAN+rVV10 single point, 2 runs (8 atoms): 6 s (75 k-points, spin-polarised) and 8 s (256 k-points) on 4 vCPUs.", "r²SCAN+rVV10 relaxation (8 atoms, 147 k-points, 5 steps): 11 s on 4 vCPUs (AMD EPYC).", "r²SCAN+rVV10 single point with band energies, 2 runs (8 atoms, 147 k-points): 5 s (bands at 3 k-points) and 11 s (bands at 71 k-points) on 4 vCPUs (AMD EPYC).", "Together these used 2.7 vCPU-minutes."]}}